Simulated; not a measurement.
{"formula": "Pd2AuZn", "space_group": "Fm-3m", "property": "relaxed structure and formation energy", "method": {"name": "r²SCAN", "program": "dft", "known_error": "On alloys and other crystals with few anions or none in our tests, it missed measured formation enthalpies by 0.05 eV per atom and volumes by 1.5% on average. Its competing phases and elements may have used any of our builds. Put on one zero, their energies agreed within 0.13 meV per atom in nine of ten, but about one magnetic run in fifty ended in another state."}, "notes": ["A learned potential took the relaxation's first steps, and DFT finished it. No distortion of lower symmetry was looked for, except any that an order of spins or orbitals brings, so the crystal may be unstable against one.", "The values with spin–orbit coupling rest on a further run, with no atom moved. All the others leave it out.", "The hull is built from a list of measured and predicted phases of these elements, in the same method. Most of those were relaxed by a learned potential and then loosely by DFT, which in a few left the potential's cell as it was.", "In our tests the cohesive energies of 22 transition metals missed by 0.4 eV per atom on average, and a compound carries its elements' errors in proportion.", "The states at the Fermi level are averaged over about 0.1 eV.", "The formation energy is relative to fcc Pd (ferromagnetic in r²SCAN, unlike the real metal; the moments lower that metal by about 10 meV per Pd atom), fcc Au and hcp Zn.", "The relaxed crystal is itself among the listed phases, one from the Materials Project."], "values": {"formation_energy_eV_per_atom": -0.349, "energy_above_hull_meV_per_atom": 51, "cohesive_energy_eV_per_atom": 3.62, "band_gap_eV": 0.0, "states_at_fermi_level_per_eV_per_atom": 0.25, "unenhanced_sommerfeld_coefficient_mJ_per_K2_per_mol_of_atoms": 0.58, "density_g_per_cm3": 12.91, "volume_Å3_per_atom": 15.28, "magnetic_order": "none", "formation_energy_with_spin_orbit_eV_per_atom": -0.353, "band_gap_with_spin_orbit_eV": 0.0, "states_at_fermi_level_with_spin_orbit_per_eV_per_atom": 0.25, "dimensions_of_bonding": 3, "is_polar": false, "nearest_neighbours_Å": {"Pd–Au": 2.71, "Pd–Zn": 2.71}, "neighbours": {"Pd": "4 Zn at 2.71 Å, 4 Au at 2.71 Å and 6 Pd at 3.13 Å", "Au": "8 Pd at 2.71 Å and 6 Zn at 3.13 Å", "Zn": "8 Pd at 2.71 Å and 6 Au at 3.13 Å"}, "lowest_mixture_of_other_formulas": [{"formula": "Pd2Au2Zn", "space_group": "I4/mmm", "share_of_atoms": 0.625, "formation_energy_eV_per_atom": -0.325, "structure_is_by_analogy": true}, {"formula": "Pd2Zn", "space_group": "Pnma", "share_of_atoms": 0.375, "formation_energy_eV_per_atom": -0.48, "structure_is_from": "the Materials Project"}], "energy_above_that_mixture_meV_per_atom": 34}, "structure": {"cell": {"a": 6.253}, "sites": [["Pd", "8c", 0.25, 0.25, 0.25], ["Au", "4a", 0, 0, 0], ["Zn", "4b", 0.5, 0.5, 0.5]], "relaxed_in": "r²SCAN", "before_relaxation": {"source": "a calculated one from the Materials Project", "space_group": "Fm-3m", "cell": {"a": 6.258}, "sites": [["Pd", "8c", 0.25, 0.25, 0.25], ["Au", "4a", 0, 0, 0], ["Zn", "4b", 0.5, 0.5, 0.5]]}}, "notes_on_the_results": {"notes": ["The crystal lies 51 meV per atom above another structure of this formula, one from Alexandria in space group P4/mmm. That structure has a formation energy of −0.401 eV per atom and 15.0 Å³ per atom, and is listed with 4 atoms in its primitive cell. On its own mesh of k-points, that structure's gap is zero in r²SCAN.", "No lower state came from starting with parallel spins."]}, "run_times": {"relaxation_and_ground_state": ["The learned potential PET-MAD, first guess at the structure, which DFT may not use (4 atoms): 11 s on 4 vCPUs (AMD EPYC).", "r²SCAN single point, 4 runs (4 atoms): from 4 s (8×8×8 k-mesh, light settings) to 7 s (5×5×5 k-mesh, spin-polarised) on 4 vCPUs, summing to 20 s.", "r²SCAN relaxation, 2 runs (4 atoms): 7 s (9×9×9 k-mesh, 5 steps) and 20 s (15×15×15 k-mesh, 4 steps) on 4 vCPUs (Intel Xeon).", "r²SCAN single point with band energies (4 atoms, 9×9×9 k-mesh, bands at 132 k-points): 7 s on 4 vCPUs (Intel Xeon).", "r²SCAN single point with density of states (4 atoms, 13×13×13 k-mesh): 10 s on 4 vCPUs (Intel Xeon).", "r²SCAN+SOC single point with density of states (4 atoms, 13×13×13 k-mesh): 5 s on 16 vCPUs (AMD EPYC).", "Together these used 6.3 vCPU-minutes."]}}